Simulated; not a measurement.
{"formula": "Ni7InGe2", "space_group": "I4/mmm", "property": "Bader charges", "method": {"name": "r²SCAN, with Bader's analysis of the density", "program": "our DFT code", "known_error": "In our tests on over 100 crystals, our DFT code's and VASP's mean charges of an element differed by 0.01 e in the median, and by about 0.3 e at most, in perchlorates, where our DFT code's match a calculation with all the electrons."}, "notes": ["Sites are numbered by element in the order of the structure's list, and are given only where an element's atoms differ by 0.05 e or more.", "A Bader charge is not an oxidation state: in a salt it's usually smaller, and in an alloy it also counts how the atoms share the space.", "Our own script averages the atoms' charges, and gives any maximum of the density on a bond between two like atoms of a non-metal or metalloid to those atoms.", "Electrons between the atoms, as in an electride, count as an atom's unless the density has a maximum there."], "values": {"mean_charges_e": {"Ni": -0.1, "In": 0.5, "Ge": 0.08}, "charges_of_unlike_sites_e": {"Ni1": -0.14, "Ni2": -0.02, "Ni3": -0.12}, "mean_basin_volumes_Å3": {"Ni": 12.5, "In": 14.5, "Ge": 13.6}}, "structure": {"cell": {"a": 3.763, "c": 18.238}, "sites": [["Ni", "2a", 0, 0, 0], ["Ni", "4d", 0, 0.5, 0.25], ["Ni", "8g", 0, 0.5, 0.0995], ["In", "2b", 0, 0, 0.5], ["Ge", "4e", 0, 0, 0.1732]], "relaxed_in": "r²SCAN", "starting_structure": "a calculated one from the Alexandria database"}, "ground_state": {"method": "r²SCAN", "program": "our DFT code", "energy_above_hull_meV_per_atom": 128, "magnetic_order": "none"}, "run_times": {"this_property": ["Our DFT code, r²SCAN single point with Bader charges (10 atoms, 675 k-points): 54 s on 4 vCPUs (Intel Xeon)."]}}